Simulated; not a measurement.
{"formula": "Lu2OsAg", "space_group": "Fm-3m", "property": "optical response and colour of a metal", "method": {"name": "r²SCAN", "program": "dft", "known_error": "In our tests on 21 metals, its reflectance near 633 nm missed the measured one by 4 percentage points in the median, but by 19 to 28 in copper, TiN and AuAl₂, and in an earlier test by 38 in VN."}, "notes": ["The spectrum is that of independent particles, without local fields or spin–orbit coupling. The free electrons' damping isn't calculated, but taken as 0.1 eV. The transitions between bands are smeared by 0.1 eV, and their lifetimes, which would smooth peaks and dips, are left out.", "A reflectance is a flat surface's at normal incidence, and the colour is that of its mirror reflection in daylight. They and ε are means over polarisations. The film is free-standing and has that mean ε, and the sunlight is AM1.5G. The sphere is far smaller than the wavelength, and a value for a range is a mean over photon energy. The dip is the lowest clear local minimum from 390 to 750 nm, and its place is only rough.", "r²SCAN puts the filled d bands of Ag too high, so any transitions from them begin too low, in a true metal by some tenths of an eV.", "The lowest plasmon is taken as the first energy at which ε₁ rises through zero with an ε₂ under 2, or under 5 if that zero is sharp. The strongest peak of energy loss can lie far higher. Over 8 eV ε₁ often grazes zero, so the plasmon can be many eV wide, and another zero could have counted. Its energy hasn't been tested against measurement."], "values": {"unscreened_plasma_energy_of_free_electrons_eV": 5.3, "lowest_plasmon_eV": 11.21, "interband_onset_eV": null, "reflectance_percent": {"450 nm": 46, "550 nm": 47, "633 nm": 54, "650 nm": 57}, "permittivity_at_633_nm": {"ε1": -4.2, "ε2": 13}, "dip_in_reflectance": {"wavelength_nm": 490, "reflectance_percent": 42}, "interband_ε2": {"0.5 eV": 2.1, "0.75 eV": 5.8, "1 eV": 22, "1.25 eV": 44, "1.5 eV": 27, "2 eV": 12, "3 eV": 13, "5 eV": 8.4}, "plasmonic_quality_−ε1/ε2_at_633_nm": 0.32, "colour_CIELAB": {"L*": 74, "a*": 5, "b*": 2, "C*": 5}, "sunlight_absorbed_by_an_opaque_piece_percent": 43, "daylight_through_a_10_nm_film_percent": 34, "absorption_of_a_small_sphere_in_water_um2_per_um3": {"400 to 700 nm": 18, "700 to 1350 nm": 4.7}, "mean_interband_ε2_from_800_to_2500_nm": 22}, "structure": {"cell": {"a": 6.813}, "sites": [["Lu", "8c", 0.25, 0.25, 0.25], ["Os", "4a", 0, 0, 0], ["Ag", "4b", 0.5, 0.5, 0.5]], "relaxed_in": "r²SCAN", "starting_structure": "a calculated one from the Materials Project"}, "ground_state": {"method": "r²SCAN", "program": "dft", "energy_above_hull_meV_per_atom": 54, "magnetic_order": "none"}, "notes_on_the_results": {"notes": ["The mean ε₁ first rises through zero at 0.83 eV, but with an ε₂ of 15 that is too damped to count as a plasmon. The lowest zero that is sharp, or has little loss, is the plasmon at 11.21 eV.", "Up to 8 eV, the mean ε₂ of the transitions between bands has local peaks of 48 at 1.3 eV, 12 at 4.4 eV, 11 at 5.3 eV and 6.2 at 7.4 eV. It is already over 1 at 0.3 eV, the lowest energy that is looked at, so no onset is given. A clear window, in which it stays under 1 just above the plasmon, is looked for only where the plasmon lies under 5 eV.", "Between 0.5 and 5 eV, a small sphere of it in water absorbs with its most prominent peak at 4.74 eV, where its cross-section for each volume is 61 μm² per μm³ and ε is −0.82 + 7.3i. The sphere's plasmon needs ε₁ near −3.5 and a small ε₂.", "The remaining notes are on the crystal's structure and ground state.", "The crystal lies 54 meV per atom above another structure of this formula, one from Alexandria in space group P4/mmm."]}, "run_times": {"this_property": ["r²SCAN single point with independent-particle optics (4 atoms, 9×9×9 k-mesh, 83 bands, k·p interpolation between the k-points): 40 s on 4 vCPUs (Intel Xeon)."]}}